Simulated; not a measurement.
{"formula": "Cs4CaSn3Br12", "space_group": "Im-3m", "property": "refractive index and optical absorption", "method": {"name": "r²SCAN+rVV10 by independent particles, moved to HSE06's gap, without excitons, local fields, phonons or spin–orbit coupling", "program": "dft", "known_error": "In our tests on 54 crystals with direct gaps over 1.2 eV, it missed the refractive index measured below the gap by 3% on average, while Abbe numbers were about a quarter too high, and absorption near the edge was often only half the measured."}, "notes": ["The onsets share the error of HSE06's gap. In our tests on 31 oxides and halides of Zn, Cd, Ga, In, Ge, Sn or Sb, HSE06's gap was nearly always narrower than the measured one, by 0.55 eV on average.", "If this is a halide perovskite, its gap with the coupling is far too narrow: in our tests by 0.5 eV with germanium, and in static cubic cells by 1.1 to 2.1 with tin and 1.5 with lead.", "The remaining notes are on the crystal's structure and ground state.", "The gap of a halide in r²SCAN+rVV10 is typically 25 to 35% too narrow, by our tests.", "With spin–orbit coupling a gap in r²SCAN+rVV10 is usually too narrow, so it needn't be nearer the real one than the gap without."], "caution": "Some of these results are doubtful; see the notes after them.", "structure": {"cell": {"a": 11.516}, "sites": [["Cs", "8c", 0.25, 0.25, 0.25], ["Ca", "2a", 0, 0, 0], ["Sn", "6b", 0, 0.5, 0.5], ["Br", "12d", 0.25, 0, 0.5], ["Br", "12e", 0.2467, 0, 0]], "relaxed_in": "r²SCAN+rVV10", "starting_structure": "a calculated one from the Alexandria database"}, "values": {"refractive_index_at_long_wavelengths": 2.16, "electronic_permittivity": 4.68, "refractive_index_at_589_nm": 2.67, "abbe_number": null, "onset_of_direct_absorption_at_1_per_μm_eV": 1.95, "onset_above_band_gap_eV": 0.02, "onset_of_direct_absorption_at_10_per_μm_eV": 2.37, "direct_absorption_at_589_nm_per_μm": 3.6, "efficiency_of_an_ideal_solar_cell_0.5_μm_thick_by_direct_absorption_percent": 23.3}, "ground_state": {"method": "r²SCAN+rVV10", "program": "dft", "energy_above_hull_meV_per_atom": 15, "magnetic_order": "none"}, "notes_on_the_results": {"notes": ["Every transition is moved up by 0.33 eV, which makes the least direct gap 1.93 eV, as in HSE06. That is also its band gap. The calculated cell is nearly 4 copies of a smaller one, whose bands it folds together, so the least direct gap here may be an indirect gap of that smaller cell.", "The transition across r²SCAN+rVV10's least direct gap, at H in this cell's folded zone, is allowed: its Kane energy 2|p|²/m is 8.89 eV, as a mean over polarisations. That is summed over the 3 transitions within about 0.03 eV of the lowest.", "Up to 9 eV, the mean ε₂, smoothed by 0.1 eV, has 5 peaks, of which the lowest in energy and the most prominent are 6.9 at 2.7 eV, 4.6 at 5.3 eV, 3.8 at 7.1 eV and 3.6 at 8.0 eV.", "Light of 589 nm lies above the direct gap, so the index there is the real part of a complex one, which we haven't tested and which can change fast with the wavelength. The index rises by 0.5608 from 656 to 486 nm, for an Abbe number of 3.0, which doesn't count, since the crystal absorbs at or near those wavelengths.", "Sunlight (AM1.5G) offers 16.2 mA/cm² above the band gap of 1.93 eV, of which a film 500 nm thick on a mirror, with no reflection at its front, absorbs 15.6. With only the radiative loss of a perfect absorber with that gap, a film's efficiency would be 23.3%.", "Spin–orbit coupling, which is left out, narrows the band gap by 0.31 eV, and may move the onsets by as much. The absorption at 589 nm could then be much stronger. A solar cell's efficiency could be far from this one."]}, "run_times": {"this_property": ["HSE06 single point with band energies (20 atoms, 3×3×3 k-mesh, bands at 2 k-points): 56 s on 16 vCPUs (Intel Xeon).", "r²SCAN+rVV10 single point with independent-particle optics (20 atoms, 3×3×3 k-mesh, 219 bands, k·p interpolation between the k-points): 94 s on 4 vCPUs (Intel Xeon).", "r²SCAN+rVV10 single point with independent-particle optics (20 atoms, 3×3×3 k-mesh, 1 k-point for the optics, 48 empty bands): 57 s on 4 vCPUs (Intel Xeon).", "Together these used 25 vCPU-minutes."]}}